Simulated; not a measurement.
{"film": "amorphous In–Ga–Zn oxide (In:Ga:Zn = 10:1:1)", "defect": "one added H", "method": "Plane-wave PAW DFT in VASP 6.6.1, with the potentials In_d, Ga_d_GW, Zn, O and H, at 450 eV, in a periodic amorphous cell of about 72 metal atoms, made self-consistent at the one k-point (¼, ¼, ¼). Each run begins with a rough one in PBEsol, which in a charged cell gives a BRMIX warning, as it starts from neutral atoms. Every run is a single point at a structure that r²SCAN relaxed in our DFT code, in a cell that a learned potential had quenched. A defect's structure is a minimum from a search about one site. It needn't be the lowest there, nor its charge the stable one. The cell has one defect for about 100 O, and a uniform background cancels any charge. Its O are matched to the perfect film's by the least movement, which also names any vacant site, and a distance from the defect is from the nearest of that site and its H. r²SCAN and LAK are meta-GGAs, and HSE06 is a screened hybrid. A shift is a core electron's binding energy, as XPS sees it, less its element's mean in the perfect cell. An initial-state shift has no hole, and is that of the depth of r²SCAN's 1s level, for the metals too. A shift with the hole comes from the cost in total energy of taking an electron from one atom's O 1s, In 3d, Ga 2p or Zn 2p shell and out of the cell, while the valence electrons relax, without spin, and the atoms and the other core electrons are held. That cost less the 1s level's depth is set against its mean over eight O, or two atoms of that metal, drawn at random from the perfect cell, and the difference is added to the initial-state shift. A defect's cell is aligned with the perfect one on the levels of the half of the atoms that lie furthest from the defect. The atoms described are any hydroxyl's O, the nearest metal to any H on metal and, where electrons are trapped, the nearby metal or pair of metals whose spheres gain most s electrons in r²SCAN. Beside an H, those must also match the metals that hold the electrons in our DFT code. If that leaves no O or no metal, the most changed one is added, which is that within 4 Å whose 1s level the defect moves most, up or down. In, Ga and Zn count as bonded to O within 2.65, 2.35 and 2.5 Å, and to H within 2.45, 2.2 and 2.25, and H to O within 1.3.", "film's_making": "The film is modelled by 7 cubic, periodic and stoichiometric cells of 177 atoms, with no surface and no hydrogen of their own. A learned potential cooled each from a melt, at 30 K/ps from 1,900 to 700 K, at no pressure. Most compositions were cooled more slowly, but those like this one then tend to crystallise. 1 more of this film's cells was dropped for beginning to crystallise. r²SCAN relaxed the cells to zero pressure, though a cube keeps a shear stress of about 1 GPa, and aged them: it put a vacancy (neutral, and +2) or a proton at each O, or a hydride beside each metal atom, relaxed, undid that and relaxed again, and kept any form that was over 0.04 eV lower with no O–O or metal–metal bond. A wider search can still find lower ones. A sputtered or ALD film isn't made so, and its structure may differ.", "known_errors": "An initial-state shift can have the wrong sign beside a defect: in our first 450 or so defects, r²SCAN's hole added 0.4 to 1.0 eV at a hydroxyl, and took 0.3 to 1.0 eV from a metal with trapped electrons, 0.2 ± 0.1 from a hydride's metal and 0.1 ± 0.2 from an O beside a vacancy. Beside a charged defect that was alone, with no free carriers, the shifts would be roughly 0.2 eV higher for each positive charge and lower for each negative one, which can be 100% of them, and that isn't added. The few drawn atoms leave the zero of the shifts with a hole unsure by about 0.04 eV, or 8% of a shift of 0.5 eV. In five defects' cells, a cutoff of 600 eV or four k-points moved r²SCAN's shifts by at most 0.01 eV, or 2% of their mean size. Between gases, such shifts were within about 5% of those of PySCF with all electrons, though each metal had only two or three gases. No larger cell was tried, and no second code has repeated a film.", "lab_check": "Against hydroxyls' measured O 1s shifts in eight crystalline hydroxides and oxyhydroxides, r²SCAN's were 14% (0.16 eV) off on average, mostly too small, which passes our bar of 25%. LAK's and HSE06's were 12% off. In amorphous InGaZnO₄, ZnGa₂O₄ and ZnAl₂O₄, seven separations of O 1s from a metal's line, less the same in that metal's own oxide, were 92% (0.23 eV) off in r²SCAN, which misses that bar, though the sources themselves scatter by 0.1 to 0.3 eV. The shifts of metal–metal bonds in GaSe and InSe had the right sign and were 33% too small, but are too few for a test. No shift at a vacancy or a hydride was checked.", "series": "XPS shifts: added H atoms in amorphous In–Ga–Zn oxide (In:Ga:Zn = 10:1:1)", "cell": {"name": "cell 5, site 78", "atoms_with_no_defect": "In60 Ga6 Zn6 O105", "side_Å": 13.35, "film's_density_g/cm³": 6.57}, "charge": "−1", "hydrogen_is": "H on metal", "atoms_within_4_Å_of_the_defect_or_described_below,_by_their_numbers_in_this_cell,_xyz_in_Å": "H 177: 0.00 0.00 0.00; In 54: -1.04 0.68 1.29; Ga 61: 1.50 0.53 -1.64; O 135: 0.13 1.70 -1.84; O 119: 1.03 -0.35 2.27; O 107: -2.54 0.03 -0.89; O 115: 2.54 -0.90 -0.75; O 138: 0.58 -0.81 -2.67; In 37: 2.64 0.20 1.16; In 51: -1.44 -1.01 -2.30; O 114: -0.84 2.73 0.81; O 163: -0.78 -2.59 1.52; O 75: 2.60 1.70 -0.39; O 175: -2.93 -0.34 1.86; O 168: -2.12 -2.67 -0.92; O 151: -0.88 1.47 3.23; In 53: 1.05 -2.44 2.53; In 29: -0.25 3.56 -0.98; Ga 65: -0.81 -3.64 0.04; In 34: 1.96 -2.38 -2.24; O 78: 0.67 -3.67 -1.06", "about_this_form": ["This form came from a search for H on metal, which usually isn't the lowest at this charge: in r²SCAN a hydroxyl beside a metal–metal bond is often lower."], "atoms": [{"line": "O 1s of atom 107", "is": "the most changed O within 4 Å", "neighbours_(and_how_many_O_each_metal_has)": "In at 2.07 Å (5 O), In at 2.12 Å (6 O), In at 2.13 Å (6 O)", "from_the_defect_Å": 2.69, "in_the_perfect_film": "In at 2.14 Å (5 O), In at 2.21 Å (6 O), In at 2.24 Å (6 O), In at 2.31 Å (5 O)", "moved_from_there_Å": 0.42, "initial-state_shift_in_r²SCAN_eV": -0.38, "of_which_the_change_from_the_perfect_film_eV": -0.65, "shift_with_the_hole_eV": {"r²SCAN": -0.39, "LAK": -0.41, "HSE06": -0.42}}, {"line": "In 3d of atom 54", "is": "the nearest metal to an H on metal", "neighbours": "O at 2.10, 2.11, 2.23 and 2.51 Å; H at 1.79 Å; nearest metal In at 3.30 Å", "from_the_defect_Å": 1.79, "in_the_perfect_film": "O at 2.09, 2.10, 2.18, 2.25 and 2.31 Å; nearest metal In at 3.25 Å", "moved_from_there_Å": 0.22, "initial-state_shift_in_r²SCAN_eV": -0.07, "of_which_the_change_from_the_perfect_film_eV": -0.29, "shift_with_the_hole_eV": {"r²SCAN": -0.33, "LAK": -0.33, "HSE06": -0.36}}], "other_atoms_within_4_Å": {"columns": "the atom (and its neighbours), its distance from the defect in Å, its initial-state shift in r²SCAN, and the change in that from the perfect film, in eV", "rows": ["Ga 61 (5 O) 2.29 -0.15 -0.04", "O 135 (In2Ga) 2.51 -0.55 -0.23", "O 119 (In4) 2.52 -0.20 -0.52", "O 115 (In3Ga) 2.79 -0.09 -0.13", "O 138 (In2Ga) 2.85 -0.10 -0.02", "In 37 (5 O) 2.89 0.13 -0.22", "In 51 (5 O) 2.89 0.32 -0.24", "O 114 (In3) 2.97 -0.80 -0.23", "O 163 (In2Ga) 3.10 -0.27 -0.10", "O 75 (In3Ga) 3.14 0.28 -0.02", "O 175 (In4) 3.49 -0.07 -0.01", "O 168 (In3Ga) 3.53 0.37 -0.11", "O 151 (In3) 3.66 -1.06 -0.08", "In 53 (5 O) 3.67 -0.14 -0.20", "In 29 (6 O) 3.71 -0.69 -0.11", "Ga 65 (4 O) 3.73 -0.39 -0.07", "In 34 (6 O) 3.81 -0.51 -0.03", "O 78 (In2GaZn) 3.88 -0.30 -0.03"]}, "initial-state_shifts_in_r²SCAN_of_the_cell's_105_O": {"mean_change_from_the_perfect_film_of_the_12_within_4_Å_eV": -0.18, "greatest_eV": {"here": 0.68, "at_the_same_sites_in_the_perfect_film": 0.67}, "number_over_+0.8_eV": {"here": 0, "at_the_same_sites_in_the_perfect_film": 0}}, "rough_addition_to_the_shifts_beside_the_defect_if_it_were_alone,_with_no_background_or_free_carriers,_as_a_point_charge_in_the_film's_calculated_static_permittivity_eV": -0.17, "mean_seconds_for_one_hole_on_16_vCPUs,_with_the_last_two_starting_from_r²SCAN's_orbitals": {"the start in PBEsol": 200, "r²SCAN": 310, "LAK": 346, "HSE06": 2309}, "run_times": ["r²SCAN ground state, with core levels and field gradients, in VASP, 2 runs (177 to 178 atoms): 711 to 831 s each on 16 vCPUs (AMD EPYC, Intel Xeon).", "single points with a core hole in r²SCAN, then LAK, then HSE06, in VASP, 2 runs (178 atoms): 2,848 to 3,487 s each on 16 vCPUs (AMD EPYC, Intel Xeon).", "LAK ground state, with core levels and field gradients, in VASP (178 atoms): 924 s on 16 vCPUs (AMD EPYC).", "HSE06 ground state, with core levels and field gradients, in VASP (178 atoms): 3,184 s on 16 vCPUs (Intel Xeon)."]}